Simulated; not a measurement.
{"formula": "NaTlOsBr6", "space_group": "P-31c", "property": "orbital make-up of the electronic states", "method": {"name": "r²SCAN+rVV10, with Löwdin's projections of the states", "program": "our DFT code", "known_error": "In our tests on 61 crystals, our DFT code and VASP agreed within 0.05 eV on a centre and 1 point on a share nine times in ten, but another choice of orbitals often changes a share by 10 to 60% of itself, and typically moves a centre by 0.1 eV, or by 0.3 for an early metal's d and 0.7 for a metal's p."}, "notes": ["Our DFT code projects the states on free atoms' orbitals, made orthogonal by Löwdin's method, and our own script averages over energy, so counts and shares are approximate.", "The values leave out spin–orbit coupling.", "The remaining notes are on the crystal's structure and ground state.", "Without a U, the gap in r²SCAN+rVV10 of a compound with moments on an open d shell can be several times too narrow.", "With spin–orbit coupling a gap in r²SCAN+rVV10 is usually too narrow, so it needn't be nearer the real one than the gap without.", "The magnetic orders were compared without spin–orbit coupling, which is strong on Os, and can change which is lowest.", "r²SCAN+rVV10 can choose the wrong magnetic order, or give one to a crystal that really has none."], "structure": {"cell": {"a": 7.168, "c": 12.789}, "sites": [["Na", "2c", "1/3", "2/3", 0.25], ["Tl", "2b", 0, 0, 0], ["Os", "2d", "2/3", "1/3", 0.25], ["Br", "12i", 0.043, 0.3949, 0.6352]], "relaxed_in": "r²SCAN+rVV10", "starting_structure": "a calculated one from the Alexandria database"}, "values": {"filled_shells": null, "shares_of_the_band_edges_percent": null}, "ground_state": {"method": "r²SCAN+rVV10", "program": "our DFT code", "energy_above_hull_meV_per_atom": 75, "magnetic_order": "antiferromagnetic"}, "notes_on_the_results": {"notes": ["A run for this analysis departs from the ground state's: the bands overlap by at least 0.10 eV where they had a gap of 0.40, though this report still divides filled states from empty ones at the valence-band top. So one of the two isn't converged, or they are in different states. For that reason its figures, which follow, don't count as the crystal's values. Filled states per atom, of the shells that this analysis covers, with their centre, and in brackets their mean energies around the 10% and the 90% mark: Tl 6s, 1.9 electrons at −4.33 eV (−6.08 to −1.10); Tl 6p, 0.9 electrons at −5.57 eV (−15.26 to −1.44); Os 5d, 6.2 electrons at −3.30 eV (−5.04 to −0.44); Br 4p, 5.3 electrons at −2.91 eV (−5.04 to −1.40). Energies are from the valence-band top, and states are counted down to −12 eV, or −17 for Tl 6s, Tl 6p and Br 4p. A shell may have gaps between its marks, and a little weight in a distant band can pull either one far out.", "A run for this analysis departs from the ground state's: the bands overlap by at least 0.10 eV where they had a gap of 0.40, though this report still divides filled states from empty ones at the valence-band top. So one of the two isn't converged, or they are in different states. For that reason its figures, which follow, don't count as the crystal's values. States within 0.3 eV of the valence-band top: 64% Os 5d, 30% Br 4p, 3% Tl 6p and 2% Tl 6s. The highest filled state itself is 64% Os 5d, 33% Br 4p and 1% Tl 6p. States within 0.3 eV of the conduction-band bottom: 63% Os 5d, 31% Br 4p, 2% Tl 6s and 2% Tl 6p. The lowest empty state itself is 68% Os 5d, 27% Br 4p and 3% Tl 6p. The analysis covers only Tl 6s, Tl 6p, Os 5d and Br 4p, so any other shell, such as the s of Na and Os, counts among the other orbitals, however large its part."]}, "run_times": {"this_property": ["Our DFT code, r²SCAN+rVV10 single point with density of states, 2 runs (18 atoms, 405-point k-mesh for the density of states, spin-polarised): 2.7 min (75 k-points) and 2.9 min (196 k-points) on 16 vCPUs (Intel Xeon)."]}}